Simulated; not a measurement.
{"material": "ScIrGe", "space_group": "Pnma (62)", "method": "Plane-wave PAW DFT in our DFT code, on a perfect, fully ordered crystal, which may really be disordered, or stable only at another pressure or temperature. The main method, r²SCAN, relaxed it at 0 K within its space group, and searched its primitive cell for a lower electronic or magnetic state. Its Fermi surface is in r²SCAN, PBEsol, LAK (the meta-GGA of Lebeda, Aschebrock and Kümmel), HSE06 and r²SCAN with spin–orbit coupling, all from that structure and any moments, with no further search. Spin–orbit coupling is left out unless it's named. The interpolated bands were cut into sheets at a row of energies, for a thermal mean at 295 K, and Chambers's formula was summed over the electrons' semiclassical orbits on them, without magnetic breakdown. Except in any section on phonons, the scattering isn't calculated. Every state is assumed to have either the same mean free path λ or the same relaxation time, whose size then cancels from the weak-field Hall coefficient.", "definitions": "The Hall tensor R is that of E = (R B) × J, and is negative for electrons. Its mean is a third of its trace. The Hall density is 1/|eR|, from that mean, and counts the carriers only for a single round pocket. ρλ is the resistivity times an equal path, and its mean is that of the mean conductivity. The Hall mobility is the size of the mean R over the mean resistivity, so in an anisotropic metal it mixes directions. It's left out where the anisotropy is extreme, or puts it above the mobility for every choice of axes. The ballistic conductance is per area of the named plane. x lies along a, y in the plane of a and b, and z at right angles to both.", "tests": "Our tests, as shares of a Hall tensor's largest component (or of 0.5e-10 m³/C, if that is more), for assumed scattering: in the main method, finer meshes and sheets moved about 4,000 metals' tensors at 0 K by a median 0.3%, about one in 100 by over 10%, and the worst by 56%. Our own sum over the triangles stands in for the orbits where the usual sheets failed, where ρλ differs over tenfold between directions, or where the tensors at 0 and 295 K lie very far apart. In PBEsol, VASP with BoltzTraP2 repeated 131 cells of up to 8 atoms within a median 2.5% for equal paths and 5% for equal times, though a tenth were over about 20% off, and the worst 73%. The finer settings moved the mean transverse magnetoresistance at 100 T nm by a median 0.3% of itself and up to 20%, where it's over 0.001%. HSE06's k-mesh is twice as coarse as the others', and neither it nor the phonons' meshes were tested.", "lab_check": "Our Hall coefficients missed their lab check, which was fixed beforehand for equal paths. In 15 nonmagnetic compounds at room temperature, two of them silicides and none an aluminide, the main method's differed from the measured ones by a median 59%, with one sign wrong, and 5 of 14 elements' signs were wrong too. For equal times the compounds' differed by 57%, with no sign wrong. With the phonons' own scattering they differed by 39%, with no sign wrong, in the 14 that gave a value. Most of the measurements are of films or were read off figures, and three doubtful ones were left out. Other studies of three of our worst misses, which we looked for only afterwards, differ from those used by up to tenfold and lie nearer to ours, so these figures may overstate our errors up to twofold.", "series": ["Crystals in Pnma with 4 Ge, 4 Ir and 4 X in the primitive cell: Hall coefficients", "Crystals in Pnma with 4 Ge, 4 Sc and 4 X in the primitive cell: Hall coefficients"], "doubts": ["Some of these results are doubtful; see the notes after them."], "with_the_phonons'_scattering": "Its phonons weren't calculated, so its stability is unchecked too.", "Hall_coefficient_at_295_K_for_assumed_scattering_1e-10_m3_C": {"r²SCAN": {"equal_mean_free_paths": {"field along a": 15.1, "field along b": 1.32, "field along c": -24.6, "mean": -2.75}, "equal_relaxation_times": {"field along a": 20.4, "field along b": 7.48, "field along c": -8.37, "mean": 6.5}}, "PBEsol": {"equal_mean_free_paths": {"field along a": 12.0, "field along b": 2.48, "field along c": -19.9, "mean": -1.82}, "equal_relaxation_times": {"field along a": 15.3, "field along b": 6.0, "field along c": -6.98, "mean": 4.76}}, "LAK": {"equal_mean_free_paths": {"field along a": 16.4, "field along b": 0.05, "field along c": -26.7, "mean": -3.4}, "equal_relaxation_times": {"field along a": 23.3, "field along b": 8.36, "field along c": -8.46, "mean": 7.72}}, "HSE06": {"equal_mean_free_paths": {"field along a": 50.1, "field along b": 44.3, "field along c": -72.4, "mean": 7.31}, "equal_relaxation_times": {"field along a": 111.0, "field along b": 75.7, "field along c": 4.95, "mean": 63.9}}, "r²SCAN with spin–orbit coupling": {"equal_mean_free_paths": {"field along a": 19.0, "field along b": -1.09, "field along c": -26.9, "mean": -2.98}, "equal_relaxation_times": {"field along a": 25.1, "field along b": 6.5, "field along c": -7.53, "mean": 8.01}}}, "its_mean_for_equal_paths": {"sign": "The methods disagree on its sign.", "range_across_methods_1e-10_m3_C": 10.7, "as_percent_of_their_mean_size": 290.0, "equal_times_give_the_opposite_sign_in": ["r²SCAN", "PBEsol", "LAK", "r²SCAN with spin–orbit coupling"]}, "from_that_mean": {"HSE06": {"sign": "as of holes", "Hall_density_1e22_per_cm3": 0.853, "Hall_density_per_atom": 0.142, "Hall_mobility_for_each_nm_of_path_cm2_V_s": 0.455}}, "by_band_in_r²SCAN_for_equal_paths": {"about": "The bands near the Fermi level, upwards in energy, but for those with next to no part. Two that a screw axis sticks together on a face of the zone count as one.", "bands": [{"percent_of_the_conductivity": 50.6, "part_of_the_mean_Hall_coefficient_1e-10_m3_C": 11.8}, {"percent_of_the_conductivity": 49.3, "part_of_the_mean_Hall_coefficient_1e-10_m3_C": -14.6}]}, "magnetoresistance": {"about": "The rise of the resistivity in a field, in % and to no finer than 0.001, for equal paths. It depends only on the field times the path. A mean is over fields and currents along x, y and z. These values have no lab check.", "transverse_mean": {"r²SCAN": {"100 T nm": 1.1, "1000 T nm": 42.0}, "PBEsol": {"100 T nm": 0.91, "1000 T nm": 37.0}, "LAK": {"100 T nm": 1.2, "1000 T nm": 49.0}, "HSE06": {"100 T nm": 2.1, "1000 T nm": 120.0}, "r²SCAN with spin–orbit coupling": {"100 T nm": 1.4, "1000 T nm": 50.0}}, "longitudinal_mean": {"r²SCAN": {"100 T nm": 0.4, "1000 T nm": 9.0}, "PBEsol": {"100 T nm": 0.36, "1000 T nm": 9.5}, "LAK": {"100 T nm": 0.42, "1000 T nm": 8.9}, "HSE06": {"100 T nm": 0.31, "1000 T nm": 6.6}, "r²SCAN with spin–orbit coupling": {"100 T nm": 0.33, "1000 T nm": 8.1}}, "in_r²SCAN_at_100_T_nm": {"field along x": {"current along x": 0.68, "current along y": 0.84, "current along z": 1.7}, "field along y": {"current along x": 0.98, "current along y": 0.22, "current along z": 0.79}, "field along z": {"current along x": 1.4, "current along y": 0.64, "current along z": 0.29}}}, "Fermi_surface": {"r²SCAN": {"rho_lambda_1e-16_ohm_m2": {"along a": 62.7, "along b": 40.9, "along c": 41.2, "mean": 46.4}, "mean_speed_1e5_m_s": 3.08, "ballistic_conductance_1e15_S_m2": {"(001)": 0.163, "(100)": 0.13, "(010)": 0.17, "(110)": 0.16, "(101)": 0.155, "(011)": 0.178, "(111)": 0.166}}, "PBEsol": {"rho_lambda_1e-16_ohm_m2": {"along a": 53.2, "along b": 35.6, "along c": 37.6, "mean": 40.8}, "mean_speed_1e5_m_s": 3.06, "ballistic_conductance_1e15_S_m2": {"(001)": 0.182, "(100)": 0.153, "(010)": 0.194, "(110)": 0.184, "(101)": 0.175, "(011)": 0.202, "(111)": 0.19}}, "LAK": {"rho_lambda_1e-16_ohm_m2": {"along a": 71.1, "along b": 46.0, "along c": 43.3, "mean": 51.0}, "mean_speed_1e5_m_s": 3.04, "ballistic_conductance_1e15_S_m2": {"(001)": 0.153, "(100)": 0.116, "(010)": 0.152, "(110)": 0.142, "(101)": 0.142, "(011)": 0.162, "(111)": 0.151}}, "HSE06": {"rho_lambda_1e-16_ohm_m2": {"along a": 205.0, "along b": 143.0, "along c": 147.0, "mean": 161.0}, "mean_speed_1e5_m_s": 2.52, "ballistic_conductance_1e15_S_m2": {"(001)": 0.0465, "(100)": 0.0394, "(010)": 0.049, "(110)": 0.0463, "(101)": 0.0447, "(011)": 0.0508, "(111)": 0.0479}}, "r²SCAN with spin–orbit coupling": {"rho_lambda_1e-16_ohm_m2": {"along a": 71.8, "along b": 50.3, "along c": 43.1, "mean": 52.6}, "mean_speed_1e5_m_s": 2.82, "ballistic_conductance_1e15_S_m2": {"(001)": 0.153, "(100)": 0.111, "(010)": 0.14, "(110)": 0.136, "(101)": 0.139, "(011)": 0.152, "(111)": 0.145}}}, "at_0_K": {"Hall_coefficient_1e-10_m3_C": {"r²SCAN": {"equal_mean_free_paths": {"field along a": 14.5, "field along b": 0.475, "field along c": -27.6, "mean": -4.18}, "equal_relaxation_times": {"field along a": 20.8, "field along b": 7.88, "field along c": -8.35, "mean": 6.76}}, "PBEsol": {"equal_mean_free_paths": {"field along a": 12.0, "field along b": 2.99, "field along c": -21.1, "mean": -2.03}, "equal_relaxation_times": {"field along a": 15.5, "field along b": 6.37, "field along c": -6.99, "mean": 4.96}}, "LAK": {"equal_mean_free_paths": {"field along a": 15.3, "field along b": -2.13, "field along c": -26.8, "mean": -4.57}, "equal_relaxation_times": {"field along a": 23.9, "field along b": 8.87, "field along c": -8.29, "mean": 8.17}}, "HSE06": {"equal_mean_free_paths": {"field along a": 35.5, "field along b": 48.5, "field along c": -88.2, "mean": -1.37}, "equal_relaxation_times": {"field along a": 126.0, "field along b": 103.0, "field along c": 5.17, "mean": 78.2}}, "r²SCAN with spin–orbit coupling": {"equal_mean_free_paths": {"field along a": 18.0, "field along b": -4.18, "field along c": -26.4, "mean": -4.19}, "equal_relaxation_times": {"field along a": 26.0, "field along b": 6.58, "field along c": -6.66, "mean": 8.64}}}, "largest_change_of_a_component_with_finer_meshes_and_sheets_in_r²SCAN": {"equal_mean_free_paths": {"1e-10_m3_C": 0.022, "percent_of_the_largest_component": 0.1}, "equal_relaxation_times": {"1e-10_m3_C": 0.017, "percent_of_the_largest_component": 0.1}}}, "copper_calculated_likewise": {"Hall_coefficient_at_295_K_1e-10_m3_C": {"with_the_phonons'_scattering": {"r²SCAN": -0.399, "PBEsol": -0.389, "RPBE": -0.477}, "equal_mean_free_paths": {"r²SCAN": -0.357, "PBEsol": -0.358, "LAK": -0.35, "HSE06": -0.375}, "equal_relaxation_times": {"r²SCAN": -0.452, "PBEsol": -0.453, "LAK": -0.444, "HSE06": -0.472}}, "transverse_magnetoresistance_at_100_T_nm_percent": {"r²SCAN": 0.027, "PBEsol": 0.027, "LAK": 0.027, "HSE06": 0.028}}, "structure_in_r²SCAN": {"conventional_cell": {"lengths_A": [6.4925, 4.1322, 7.4507], "angles_deg": [90.0, 90.0, 90.0]}, "primitive_vectors_A": [[6.4925, 0.0, 0.0], [0.0, 4.1322, 0.0], [0.0, 0.0, 7.4507]], "fractional_sites": [["Sc", 0.0142, 0.25, 0.1895], ["Sc", 0.4858, 0.75, 0.6895], ["Sc", 0.9858, 0.75, 0.8105], ["Sc", 0.5142, 0.25, 0.3105], ["Ir", 0.1621, 0.25, 0.5577], ["Ir", 0.3379, 0.75, 0.0577], ["Ir", 0.8379, 0.75, 0.4423], ["Ir", 0.6621, 0.25, 0.9423], ["Ge", 0.2829, 0.25, 0.8786], ["Ge", 0.2171, 0.75, 0.3786], ["Ge", 0.7171, 0.75, 0.1214], ["Ge", 0.7829, 0.25, 0.6214]]}, "notes_on_the_results": {"doubts": ["In HSE06 its Fermi surface is small, so a slight shift of its bands or slight doping could change these values greatly.", "The mean Hall coefficient's sign depends on the scattering: r²SCAN's for equal paths is the opposite of that for equal times, and so may be wrong.", "In r²SCAN its bands' parts of the mean Hall coefficient for equal paths nearly cancel, so unequal scattering could change even its sign."]}, "run_times": ["r²SCAN relaxation of the crystal, with a search for lower electronic states, in our DFT code (12 atoms): 514 s on 32 vCPUs (Intel Xeon).", "r²SCAN Fermi sheets at 295 K, with their orbits in a magnetic field, in our DFT code (12 atoms): 88 s on 16 vCPUs (Intel Xeon).", "r²SCAN Fermi sheets at 0 K, with their orbits in a magnetic field, in our DFT code, 2 runs (12 atoms): 44 to 164 s each on 16 vCPUs (AMD EPYC 9755, Intel Xeon).", "PBEsol Fermi sheets at 295 K, with their orbits in a magnetic field, in our DFT code (12 atoms): 82 s on 16 vCPUs (Intel Xeon).", "PBEsol Fermi sheets at 0 K, with their orbits in a magnetic field, in our DFT code (12 atoms): 43 s on 16 vCPUs (Intel Xeon).", "LAK Fermi sheets at 295 K, with their orbits in a magnetic field, in our DFT code (12 atoms): 54 s on 16 vCPUs (AMD EPYC).", "LAK Fermi sheets at 0 K, with their orbits in a magnetic field, in our DFT code (12 atoms): 61 s on 16 vCPUs (Intel Xeon).", "HSE06 Fermi sheets at 295 K, with their orbits in a magnetic field, in our DFT code (12 atoms): 149 s on 16 vCPUs (Intel Xeon).", "HSE06 Fermi sheets at 0 K, with their orbits in a magnetic field, in our DFT code (12 atoms): 110 s on 16 vCPUs (Intel Xeon).", "r²SCAN with spin–orbit coupling Fermi sheets at 295 K, with their orbits in a magnetic field, in our DFT code (12 atoms): 184 s on 16 vCPUs (AMD EPYC).", "r²SCAN with spin–orbit coupling Fermi sheets at 0 K, with their orbits in a magnetic field, in our DFT code (12 atoms): 395 s on 16 vCPUs (Intel Xeon)."]}